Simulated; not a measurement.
{"formula": "Ti2PdSb", "space_group": "P4/mmm", "property": "magnetic ground state among collinear orders", "method": {"name": "r²SCAN", "program": "dft", "known_error": "On metals with no moment on V to Ni or in an f shell in our tests, it told rightly whether a magnet has a net moment or is an antiferromagnet in 4 of 7, gave moments to 7 of 18 that have no magnetic order, and made weak magnets' moments several times too large. Its competing phases and elements may have used any of our builds. Put on one zero, their energies agreed within 0.13 meV per atom in nine of ten, but about one magnetic run in fifty ended in another state."}, "notes": ["The moments are spins alone, and a site's is that within a sphere whose radius is about 0.4 of its atom's shortest bond.", "The values with spin–orbit coupling rest on a further run, with no atom moved and the spins started along c. All the others leave it out.", "r²SCAN can give a metal moments that are too large, or that the real one lacks, and can choose the wrong order."], "caution": "Some of these results are doubtful; see the notes after them.", "structure": {"cell": {"a": 4.041, "c": 4.228}, "sites": [["Ti", "2e", 0, 0.5, 0.5], ["Pd", "1a", 0, 0, 0], ["Sb", "1c", 0.5, 0.5, 0]], "relaxed_in": "r²SCAN", "starting_structure": "a calculated one from the Alexandria database"}, "values": {"magnetic_order": "antiferromagnetic", "kind_of_order_is_decided_in_this_method": true, "net_moment_μB_per_formula_unit": 0.0, "site_moments_μB": {"Ti": [0.84, -0.84], "Pd": [0.05, -0.05]}, "with_spin_orbit": {"sizes_of_spin_moments_μB": {"Ti": 0.84}}, "without_it_on_the_same_k_points": {"sizes_of_spin_moments_μB": {"Ti": 0.84}}, "list_of_orders": [{"order": "the ground state's order (spins opposed in 1/4 of the Ti–Ti pairs at 2.85 Å, half of the bridged Ti–Ti pairs at 4.03 Å and half of the Ti–Ti pairs at 4.24 Å)", "energy_meV_per_magnetic_atom": -19.2}, {"order": "spins opposed in 1/4 of the Ti–Ti pairs at 2.85 Å, half of the bridged Ti–Ti pairs at 4.03 Å and all of the Ti–Ti pairs at 4.24 Å", "energy_meV_per_magnetic_atom": -18.7}, {"order": "spins opposed in half of the Ti–Ti pairs at 2.85 Å, all of the bridged Ti–Ti pairs at 4.03 Å and all of the Ti–Ti pairs at 4.24 Å", "energy_meV_per_magnetic_atom": -14.8}, {"order": "parallel spins", "energy_meV_per_magnetic_atom": 0}, {"order": "spins opposed in all of the Ti–Ti pairs at 2.85 Å, none of the bridged Ti–Ti pairs at 4.03 Å and all of the Ti–Ti pairs at 4.24 Å (0.4 μB on Ti)", "energy_meV_per_magnetic_atom": 8.0}]}, "ground_state": {"method": "r²SCAN", "program": "dft", "energy_above_hull_meV_per_atom": 66}, "notes_on_the_results": {"notes": ["By their coarse meshes of k-points, the list's energies can be several meV off.", "Spins are opposed in 1/4 of the Ti–Ti pairs at 2.86 Å and in half at 4.04 Å. The spins form (111) layers 2.4 Å apart, two up and two down.", "This is the lowest state found from 13 collinear starts. The list's distances and energies, per Ti, are from rougher runs with fewer k-points, on the structure relaxed from parallel spins. With the two compared states relaxed and with the full k-points, this state lies 16.6 meV per Ti below parallel spins. The list leaves out further states, from −14.5 up.", "By our own fit to the orders' energies, the couplings compete. So a non-collinear order, which this search leaves out, may be lower.", "In its magnetic order, a distortion strains the crystal by up to 0.5% and shifts atoms by up to 0.03 Å, which is averaged out in the structure that is given."]}}